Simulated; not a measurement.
{"material": "amorphous SiO₂/largely crystalline HfO₂ with an oxide layer of 50% Ag and 50% Ge", "family": "dipole layers between amorphous silica and largely crystalline hafnia", "design": {"dopant": "Ag", "codopant": "Ge", "share": 50}, "added_cations_1e14_per_cm2": {"Ag": 3.63, "Ge": 3.63}, "method": "Learned potentials made this structure. NEP89 quenched the two films, and PET-MAD relaxed them, and then, with every mass set to 25 u, melted the middle of the stack at 5000 K, held it at 3200 K for 4.5 ps, cooled it to 1400 K in 9 ps and then to 100 K, and relaxed it. r²SCAN at 500 eV (PAW, Γ point, dipole correction) then relaxed it for up to 12 steps, towards 0.12 eV/Å. Atoms tagged 0 stayed where the potentials put them, and those tagged 2 moved as one body. The undoped stacks' and crystalline oxides' values were calculated beforehand in the DFT code, with the same PAW files. A threshold shift is the vacuum step of a blank, which is the same stack with a layer of HfO₂, less this stack's.", "check_against_measurements": "This method missed its check: for six elements, differences between mean shifts were 0.32 V off, where 0.25 was allowed and predicting no change gives 0.44. That supports a large change's direction, and not its size. The other quantities are unchecked. No measured shift was compared for Ag. No measured shift was compared for Ge.", "limits": "There is no silicon channel, gate metal or fixed charge, and the layer was put at the interface by hand. The potentials have no explicit long-range electrostatics. PET-MAD's energies favour large dipoles more than r²SCAN's do, so it probably exaggerates differences between layers. The slab's free faces can set its gap. The melt's height is fixed by an assumed volume for each oxide, which the added thickness mostly repeats.", "note": "This is one small glass. Its step scatters from glass to glass by 0.6 to 1.2 V, depending on the layer, so only the mean of many is a prediction. A state's shares are as the DFT code divides it among the atoms, and another division would give other shares.", "zero_of_the_shifts": "The blank only adds HfO₂ to HfO₂, which should shift nothing, yet its vacuum step lies 0.26 ± 0.05 V from that of the stack with no layer, for an unknown cause. So the zero of these shifts is unsure by about that much, and those from the blank were mostly more negative than the measured ones.", "threshold_shift_of_all_cells_V": {"mean": -0.768, "standard_error": 0.079, "cells": 123, "mean_from_the_stack_with_no_layer": -0.512}, "r2SCAN": {"vacuum_step_hafnia_less_silica_eV": -0.677, "slab_gap_eV": 2.84, "highest_filled_state_shares": {"Si": 0.01, "O": 0.43, "Hf": 0.01, "Ge": 0.0, "Ag": 0.55}, "lowest_empty_state_shares": {"Si": 0.05, "O": 0.51, "Hf": 0.06, "Ge": 0.06, "Ag": 0.31}, "threshold_shift_V": -0.939, "largest_force_left_eV_per_angstrom": 0.094, "dopants": {"Ag": {"effective_coordination_number": 3.68, "oxygen_bond_angstrom": 2.384, "share_of_its_oxygens_on_Si": 0.5, "share_of_its_oxygens_on_Hf": 0.71}, "Ge": {"effective_coordination_number": 4.16, "oxygen_bond_angstrom": 1.789, "share_of_its_oxygens_on_Si": 0.29, "share_of_its_oxygens_on_Hf": 0.71}}, "Si_O_Si_bridges": 42, "oxygens_on_one_Si": 12, "O_O_bonds": 0}, "structure_from_the_learned_potentials": {"cell_angstrom": [10.5, 10.5, 29.0], "elements": "Si O Si O O O O O O Si O O O O Si Si O Si O Si O O O O Si O Si Si O O Si O O Si Si Si O O O Si O Si O O O Si Si Si Si O O O O O O O O O O O Si Si O O Si O O Si O O O O Hf O O O O O O O O O O O Hf Hf Hf O Hf O O O O O Hf Hf O O Hf O Hf O O O Hf O O O O Hf Hf O O Hf O O O O Hf Hf O O Hf Hf O O Hf O O Hf O O O Hf Hf O O O Hf O Hf O Hf O O O O O O Ge O O O O Ge Ag Ge Ag Ag O Ag Ge", "tags": "111010101100101011100001100001100000100110101101111001101110001000011100111121222112111212221112212122221211222122212111211211122111122112212222111111111111111111", "positions_angstrom": [[4.791, 9.687, 11.804], [10.435, 1.002, 10.513], [4.036, 8.408, 14.475], [9.895, 1.526, 6.358], [6.948, 3.406, 12.926], [2.95, 8.216, 5.636], [4.024, 8.65, 12.838], [3.954, 6.67, 9.061], [9.39, 2.827, 12.111], [9.993, 1.313, 12.063], [7.539, 0.433, 5.59], [5.524, 9.154, 5.561], [1.606, 9.627, 17.212], [8.316, 4.594, 8.002], [7.795, 9.711, 11.65], [4.426, 3.384, 8.884], [3.191, 3.001, 12.746], [7.198, 4.671, 9.194], [2.1, 2.305, 10.563], [0.412, 2.685, 6.901], [1.203, 8.597, 7.547], [1.874, 0.763, 8.525], [1.94, 2.366, 6.485], [7.107, 6.125, 10.047], [7.601, 6.646, 11.534], [10.326, 4.081, 6.336], [7.068, 9.426, 6.031], [8.041, 10.284, 8.631], [0.317, 2.795, 8.53], [4.984, 8.902, 10.384], [8.103, 10.158, 16.033], [9.375, 7.399, 7.581], [2.1, 6.208, 7.13], [9.219, 7.242, 5.964], [4.06, 9.236, 6.29], [2.875, 1.327, 7.335], [0.716, 1.357, 13.127], [3.12, 4.274, 8.555], [8.546, 5.795, 5.639], [8.131, 3.796, 11.883], [6.326, 9.895, 12.329], [1.636, 7.568, 6.357], [8.274, 8.14, 11.57], [5.764, 4.244, 8.53], [7.598, 3.616, 10.368], [3.485, 2.175, 11.406], [8.265, 1.59, 6.466], [3.957, 8.285, 9.29], [1.36, 7.551, 10.536], [4.568, 2.939, 10.447], [7.621, 10.243, 10.148], [0.289, 7.352, 5.431], [3.415, 0.221, 6.292], [5.031, 4.244, 14.871], [2.515, 8.584, 9.984], [9.588, 9.929, 8.295], [6.502, 6.871, 12.745], [3.985, 0.608, 11.665], [8.898, 0.138, 12.4], [7.849, 1.303, 8.045], [10.303, 8.498, 8.345], [2.657, 5.803, 8.605], [1.595, 6.084, 9.812], [7.112, 9.356, 7.663], [8.732, 4.411, 6.458], [4.313, 8.902, 7.842], [8.168, 8.371, 5.43], [1.018, 1.712, 9.533], [3.992, 9.921, 15.018], [10.47, 8.087, 9.884], [4.19, 2.051, 7.981], [7.878, 3.098, 5.965], [3.472, 10.061, 16.894], [5.943, 1.977, 15.591], [5.818, 3.458, 17.664], [2.445, 5.025, 14.576], [0.778, 4.194, 23.569], [4.351, 0.341, 19.922], [4.28, 4.194, 23.569], [0.779, 9.443, 23.57], [9.531, 1.784, 21.56], [3.588, 1.42, 17.575], [10.395, 4.145, 14.667], [7.78, 9.442, 23.569], [7.724, 2.374, 17.241], [4.191, 3.067, 16.352], [6.133, 9.854, 19.1], [4.281, 9.442, 23.57], [2.52, 4.994, 19.106], [6.03, 9.76, 21.75], [6.028, 1.786, 21.56], [9.531, 9.759, 21.749], [7.089, 8.177, 19.229], [7.686, 2.959, 19.292], [1.589, 3.208, 14.027], [2.529, 8.292, 23.14], [4.276, 7.002, 23.507], [9.942, 8.886, 18.996], [9.531, 3.043, 23.142], [1.359, 3.144, 19.077], [4.28, 5.627, 22.039], [7.782, 4.193, 23.57], [7.782, 7.001, 23.51], [4.281, 1.752, 23.517], [8.699, 7.187, 19.477], [2.53, 4.511, 21.751], [4.805, 9.093, 17.858], [5.3, 7.498, 14.945], [9.531, 4.507, 21.747], [6.03, 3.042, 23.143], [9.531, 8.291, 23.141], [7.154, 0.124, 17.382], [0.78, 7.001, 23.514], [4.281, 0.38, 22.044], [2.524, 7.038, 21.556], [8.569, 5.393, 12.04], [0.781, 1.752, 23.516], [7.319, 9.287, 14.861], [5.863, 3.979, 19.59], [0.29, 8.117, 17.212], [2.532, 1.79, 21.562], [0.832, 0.505, 19.933], [9.803, 3.581, 19.448], [2.53, 3.044, 23.144], [8.603, 1.172, 15.689], [2.421, 2.319, 15.505], [9.336, 5.269, 15.982], [6.031, 4.51, 21.752], [6.031, 7.035, 21.558], [2.735, 1.627, 19.482], [3.952, 3.183, 19.594], [0.559, 5.341, 19.883], [9.404, 3.954, 17.566], [7.781, 0.377, 22.042], [0.78, 5.629, 22.04], [1.938, 6.664, 17.768], [0.491, 6.571, 15.741], [7.78, 1.751, 23.512], [0.782, 0.38, 22.043], [9.416, 9.266, 16.356], [7.782, 5.626, 22.04], [9.533, 7.035, 21.558], [6.03, 8.292, 23.14], [2.531, 9.763, 21.753], [7.783, 5.443, 19.925], [7.977, 0.166, 19.94], [2.837, 7.632, 15.258], [8.117, 6.519, 14.995], [9.316, 6.657, 17.685], [6.501, 3.342, 14.613], [4.376, 5.536, 19.852], [1.298, 7.576, 12.121], [9.58, 1.55, 18.28], [7.791, 3.839, 15.698], [6.944, 7.611, 14.406], [0.419, 1.312, 16.207], [9.674, 0.13, 19.34], [1.369, 9.648, 12.903], [0.226, 6.08, 13.284], [3.128, 4.661, 17.115], [4.301, 5.579, 13.142], [2.26, 6.062, 16.032]]}, "structure_after_r2SCAN": {"cell_angstrom": [10.5, 10.5, 29.0], "elements": "Si O Si O O O O O O Si O O O O Si Si O Si O Si O O O O Si O Si Si O O Si O O Si Si Si O O O Si O Si O O O Si Si Si Si O O O O O O O O O O O Si Si O O Si O O Si O O O O Hf O O O O O O O O O O O Hf Hf Hf O Hf O O O O O Hf Hf O O Hf O Hf O O O Hf O O O O Hf Hf O O Hf O O O O Hf Hf O O Hf Hf O O Hf O O Hf O O O Hf Hf O O O Hf O Hf O Hf O O O O O O Ge O O O O Ge Ag Ge Ag Ag O Ag Ge", "tags": "111010101100101011100001100001100000100110101101111001101110001000011100111121222112111212221112212122221211222122212111211211122111122112212222111111111111111111", "positions_angstrom": [[4.809, 9.592, 11.784], [10.427, 0.958, 10.474], [4.074, 8.18, 14.38], [9.895, 1.526, 6.358], [6.912, 3.38, 12.865], [2.95, 8.216, 5.636], [4.04, 8.504, 12.763], [3.954, 6.67, 9.061], [9.348, 2.709, 12.089], [9.976, 1.216, 12.027], [7.539, 0.433, 5.59], [5.524, 9.154, 5.561], [1.557, 9.299, 17.182], [8.316, 4.594, 8.002], [7.794, 9.62, 11.641], [4.426, 3.384, 8.884], [3.291, 2.859, 12.736], [7.205, 4.628, 9.182], [2.103, 2.265, 10.576], [0.412, 2.685, 6.901], [1.203, 8.597, 7.547], [1.874, 0.763, 8.525], [1.94, 2.366, 6.485], [7.136, 6.077, 9.999], [7.651, 6.547, 11.48], [10.326, 4.081, 6.336], [7.068, 9.426, 6.031], [8.041, 10.284, 8.631], [0.317, 2.795, 8.53], [5.026, 8.846, 10.351], [8.126, 9.78, 15.923], [9.375, 7.399, 7.581], [2.1, 6.208, 7.13], [9.219, 7.242, 5.964], [4.06, 9.236, 6.29], [2.875, 1.327, 7.335], [0.732, 1.235, 13.056], [3.12, 4.274, 8.555], [8.546, 5.795, 5.639], [8.126, 3.716, 11.842], [6.33, 9.816, 12.319], [1.636, 7.568, 6.357], [8.274, 8.054, 11.544], [5.764, 4.244, 8.53], [7.594, 3.545, 10.325], [3.52, 2.074, 11.366], [8.265, 1.59, 6.466], [3.96, 8.276, 9.284], [1.361, 7.542, 10.533], [4.579, 2.888, 10.425], [7.629, 10.194, 10.148], [0.289, 7.352, 5.431], [3.415, 0.221, 6.292], [5.076, 4.011, 14.966], [2.524, 8.574, 9.995], [9.588, 9.929, 8.295], [6.527, 6.675, 12.662], [3.996, 0.506, 11.603], [8.918, 0.024, 12.385], [7.849, 1.303, 8.045], [10.303, 8.498, 8.345], [2.657, 5.803, 8.605], [1.591, 6.08, 9.804], [7.112, 9.356, 7.663], [8.732, 4.411, 6.458], [4.313, 8.902, 7.842], [8.168, 8.371, 5.43], [1.014, 1.702, 9.532], [4.072, 9.673, 14.981], [10.478, 8.09, 9.881], [4.19, 2.051, 7.981], [7.878, 3.098, 5.965], [3.478, 9.477, 16.832], [5.883, 1.615, 15.289], [5.942, 2.892, 17.564], [2.5, 4.847, 14.458], [0.851, 3.713, 23.417], [4.408, -0.114, 19.772], [4.353, 3.713, 23.417], [0.852, 8.962, 23.417], [9.604, 1.304, 21.408], [3.624, 0.873, 17.402], [10.44, 3.896, 14.53], [7.852, 8.961, 23.416], [7.858, 1.973, 17.133], [4.265, 2.605, 16.298], [6.182, 9.405, 18.962], [4.354, 8.962, 23.417], [2.626, 4.54, 18.969], [6.103, 9.279, 21.597], [6.101, 1.306, 21.408], [9.604, 9.278, 21.596], [7.159, 7.74, 19.082], [7.807, 2.524, 19.209], [1.652, 3.004, 13.974], [2.602, 7.811, 22.988], [4.349, 6.521, 23.355], [9.995, 8.429, 18.916], [9.604, 2.562, 22.99], [1.432, 2.679, 18.906], [4.353, 5.146, 21.887], [7.855, 3.712, 23.418], [7.855, 6.52, 23.358], [4.354, 1.272, 23.364], [8.742, 6.739, 19.357], [2.602, 4.031, 21.599], [4.879, 8.569, 17.765], [5.284, 7.191, 14.824], [9.604, 4.026, 21.595], [6.103, 2.561, 22.99], [9.604, 7.811, 22.988], [7.167, -0.269, 17.247], [0.853, 6.52, 23.361], [4.354, -0.1, 21.892], [2.597, 6.557, 21.403], [8.628, 5.296, 11.96], [0.854, 1.271, 23.363], [7.36, 8.941, 14.722], [5.976, 3.494, 19.472], [0.312, 7.745, 17.113], [2.605, 1.309, 21.409], [0.897, 0.046, 19.791], [9.913, 3.138, 19.318], [2.603, 2.563, 22.992], [8.661, 0.776, 15.58], [2.433, 2.08, 15.438], [9.36, 4.908, 15.892], [6.104, 4.029, 21.599], [6.104, 6.555, 21.405], [2.788, 1.158, 19.309], [4.0, 2.73, 19.352], [0.638, 4.867, 19.738], [9.478, 3.518, 17.435], [7.854, -0.104, 21.89], [0.852, 5.148, 21.887], [2.023, 6.313, 17.686], [0.539, 6.241, 15.654], [7.853, 1.27, 23.359], [0.854, -0.101, 21.89], [9.397, 8.842, 16.273], [7.855, 5.146, 21.888], [9.606, 6.554, 21.405], [6.103, 7.812, 22.987], [2.604, 9.283, 21.6], [7.819, 4.995, 19.776], [8.041, -0.286, 19.79], [2.886, 7.46, 15.285], [8.076, 6.138, 14.948], [9.379, 6.221, 17.582], [6.49, 3.086, 14.544], [4.476, 5.053, 19.718], [1.281, 7.532, 12.119], [9.653, 1.094, 18.143], [7.845, 3.446, 15.605], [6.95, 7.268, 14.342], [0.533, 0.944, 16.155], [9.738, -0.316, 19.212], [1.33, 9.569, 12.902], [0.371, 5.886, 13.224], [3.208, 4.284, 17.0], [4.435, 5.197, 13.08], [2.341, 5.777, 15.963]]}, "run_times": ["melt and quench of 2 cells with the learned potential PET-MAD, 64 runs (162 atoms): 2,078 to 6,622 s each on 4 vCPUs (AMD EPYC, Intel Xeon).", "r²SCAN relaxation, 127 runs (162 atoms): 109 to 910 s each on 16 vCPUs (AMD EPYC, Intel Xeon).", "HSE06 single point, 3 runs (162 atoms): 580 to 706 s each on 16 vCPUs (AMD EPYC)."]}